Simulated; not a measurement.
{"formula": "Y2Sn3", "space_group": "P4/m", "property": "electric field gradients and quadrupole couplings", "method": {"name": "r²SCAN", "program": "dft", "known_error": "In our tests on 74 crystals, 83 quadrupole couplings of various elements lay typically 10% from the measured ones, and within 25% four times in five, though small ones can be far off."}, "notes": ["The gradients are for atoms at rest. Vzz is the tensor's principal value of largest size. A site's number counts its element's sites in the structure's order.", "Spin–orbit coupling is left out, which can move the gradients at and beside Sn. In our tests it moved some heavy elements' by next to nothing, and Bi's in Bi₂Se₃ by over half."], "caution": "Some of these results are doubtful; see the notes after them.", "values": {"sites": {"Y": {"Vzz_1e21_V_per_m2": -2.66, "asymmetry": 0.27}, "Sn1": {"Vzz_1e21_V_per_m2": 42.7, "asymmetry": 0.0, "Vzz_axis": "along c"}, "Sn2": {"Vzz_1e21_V_per_m2": -19.2, "asymmetry": 0.0, "Vzz_axis": "along c"}, "Sn3": {"Vzz_1e21_V_per_m2": -19.1, "asymmetry": 0.92, "Vzz_axis": "along c"}}}, "structure": {"cell": {"a": 7.65, "c": 4.535}, "sites": [["Y", "4j", 0.1933, 0.349, 0], ["Sn", "1a", 0, 0, 0], ["Sn", "1d", 0.5, 0.5, 0.5], ["Sn", "4k", 0.1044, 0.667, 0.5]], "relaxed_in": "r²SCAN", "starting_structure": "a calculated one from the Alexandria database"}, "ground_state": {"method": "r²SCAN", "program": "dft", "energy_above_hull_meV_per_atom": 54, "magnetic_order": "none"}, "notes_on_the_results": {"notes": ["By Löwdin's projections, Sn1's p orbital along the axis of Vzz holds 0.57 electrons, and the two across it 1.00 each on average; Sn2's p orbital along the axis of Vzz holds 1.15 electrons, and the two across it 0.84 each on average; Sn3's p orbital along the axis of Vzz holds 1.09 electrons, and the two across it 0.86 each on average. These counts move charge from anions to cations, so they compare only between sites with like neighbours, and to about 0.03 electron. In our tests such counts followed large changes of a gradient, but not always those of about 10%.", "At Y, a coarser mesh of k-points may change the gradient by up to a quarter, or by 0.04 × 10²¹ V/m² where it is small.", "Where the asymmetry is near 1, Vzz's sign and axis say little.", "The remaining notes are on the crystal's structure and ground state.", "Another structure of this formula, one built by analogy with a form of Ce₂Sn₃, in space group P-1, lies 20 meV per atom below the crystal."]}, "run_times": {"this_property": ["r²SCAN single point with electric field gradients, 2 runs (10 atoms): 9 s (686 k-points) and 16 s (1,458 k-points) on 16 vCPUs (AMD EPYC).", "r²SCAN single point (10 atoms, 350 k-points): 32 s on 4 vCPUs (AMD EPYC).", "Together these used 8.8 vCPU-minutes."]}}